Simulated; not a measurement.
{"formula": "La4Ag3In", "space_group": "R-3m", "property": "optical response and colour of a metal", "method": {"name": "r²SCAN", "program": "dft", "known_error": "In our tests on 21 metals, its reflectance near 633 nm missed the measured one by 4 percentage points in the median, but by 19 to 28 in copper, TiN and AuAl₂, and in an earlier test by 38 in VN."}, "notes": ["The spectrum is that of independent particles, without local fields or spin–orbit coupling. The free electrons' damping isn't calculated, but taken as 0.1 eV. The transitions between bands are smeared by 0.1 eV, and their lifetimes, which would smooth peaks and dips, are left out.", "A reflectance is a flat surface's at normal incidence, and the colour is that of its mirror reflection in daylight. They and ε are means over polarisations. The film is free-standing and has that mean ε, and the sunlight is AM1.5G. The sphere is far smaller than the wavelength, and a value for a range is a mean over photon energy. The dip is the lowest clear local minimum from 390 to 750 nm, and its place is only rough.", "r²SCAN puts the filled d bands of Ag too high, so any transitions from them begin too low, in a true metal by some tenths of an eV. r²SCAN misplaces the f levels of La, so the transitions from or to them are unreliable.", "The lowest plasmon is taken as the first energy at which ε₁ rises through zero with an ε₂ under 2, or under 5 if that zero is sharp. The strongest peak of energy loss can lie far higher. Over 8 eV ε₁ often grazes zero, so the plasmon can be many eV wide, and another zero could have counted. Its energy hasn't been tested against measurement."], "structure": {"cell": {"a": 5.452, "c": 26.689}, "sites": [["La", "6c", 0, 0, 0.1208], ["La", "6c", 0, 0, 0.3719], ["Ag", "3a", 0, 0, 0], ["Ag", "6c", 0, 0, 0.2454], ["In", "3b", 0, 0, 0.5]], "relaxed_in": "r²SCAN", "starting_structure": "a calculated one from the Alexandria database"}, "values": {"unscreened_plasma_energy_of_free_electrons_eV": 3.24, "polarisation_of_plasmon_and_onset": "none, as they are those of the mean ε", "lowest_plasmon_eV": 10.92, "interband_onset_eV": null, "reflectance_percent": {"450 nm": 49, "550 nm": 54, "633 nm": 52, "650 nm": 53}, "permittivity_at_633_nm": {"ε1": -2.1, "ε2": 16}, "dip_in_reflectance": {"wavelength_nm": 630, "reflectance_percent": 52}, "interband_ε2": {"0.5 eV": 75, "0.75 eV": 37, "1 eV": 28, "1.25 eV": 24, "1.5 eV": 19, "2 eV": 15, "3 eV": 8.6, "5 eV": 6.2}, "plasmonic_quality_−ε1/ε2_at_633_nm": 0.14, "colour_CIELAB": {"L*": 79, "a*": -5, "b*": 4, "C*": 7}, "sunlight_absorbed_by_an_opaque_piece_percent": 42, "daylight_through_a_10_nm_film_percent": 29, "width_of_hyperbolic_range_eV": 0.0, "absorption_of_a_small_sphere_in_water_um2_per_um3": {"400 to 700 nm": 23, "700 to 1350 nm": 6.7}, "mean_interband_ε2_from_800_to_2500_nm": 33}, "ground_state": {"method": "r²SCAN", "program": "dft", "energy_above_hull_meV_per_atom": 12, "magnetic_order": "none"}, "notes_on_the_results": {"notes": ["The free electrons' plasma energy is 3.24 eV (3.3 across c and 3.2 along c). The mean ε₁ first rises through zero at 4.67 eV, but with an ε₂ of 5.9 that is too damped to count as a plasmon. The lowest zero that is sharp, or has little loss, is the plasmon at 10.92 eV.", "The mean ε₂ of the transitions between bands is already over 1 at 0.3 eV, the lowest energy that is looked at, so no onset is given. A clear window, in which it stays under 1 just above the plasmon, is looked for only where the plasmon lies under 5 eV.", "At 633 nm, depending on the polarisation, it reflects 52% across c and 54% along c, a contrast of 3 points by the unrounded values.", "The absorption of a small sphere of it in water has no strong, clear peak between 0.5 and 5 eV, but rises to 72 μm² per μm³ by 5 eV. The sphere's plasmon needs ε₁ near −3.5 and a small ε₂.", "From 4.11 eV to 4.32 eV, ε₁ is negative for one polarisation and positive for another, and that is the widest of several such stretches. But to count as hyperbolic it has to be larger in size than ε₂ in both, and no such range is 0.05 eV wide. Within that stretch it comes nearest at 4.20 eV, where ε is 0.19 + 6.3i across c and −0.75 + 6.9i along c."]}, "run_times": {"this_property": ["r²SCAN single point with independent-particle optics (8 atoms, 256 k-points, 111 empty bands): 73 min on 4 vCPUs (AMD EPYC)."]}}